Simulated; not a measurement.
{"film": "amorphous In–Zn oxide (In:Zn = 1:5)", "defect": "one added H", "series": "Added H atoms in amorphous In–Zn oxide (In:Zn = 1:5), from site to site", "method": "Plane-wave PAW DFT in our DFT code, at the one k-point (¼, ¼, ¼) and at the film's own fixed lattice. r²SCAN found the structures, with the middle of a smooth cutoff at 330 eV in the searches and then at 540 eV. HSE06, DD-PBE0 and HISS are single points at those structures, at 510 eV. DD-PBE0 has 1/ε∞ = 0.253 of exact exchange, by the film's calculated ε∞, and HISS is a double range-separated hybrid. An even number of electrons was relaxed without spin, and then tested for a lower magnetic state in r²SCAN, but in the hybrids only at saddles with a narrow gap. \"HSE06, relaxed\" is no single point, but has each structure converged again in HSE06. At each charge DFT relaxed starting structures about the site, and for a full shell that stayed there a learned potential proposed more. The lowest form at the site was taken, which needn't be the lowest in the cell. Where hops were searched, it then settled, step by step, into any lower minimum that it reaches with its electrons kept, either over less than 0.2 eV or, if that minimum is no hop away, by a way no higher than its lowest hop. Values are for the settled form unless they say otherwise. H was searched throughout one sphere, of radius 3.5 Å about an O, so its forms lie at different places. At +1 it's a hydroxyl. At −1 it was searched as H⁻ on metal, and separately as a hydroxyl beside two electrons that metals trap within 4.2 Å of the H, and a level takes the lower of those in each method unless it says otherwise. That second search mostly began by drawing two metals together as the O between them made way. It had no learned potential, hops or settling, so how fast its form arises is unknown, and charge 0 wasn't started from it. A formation energy has the Fermi level at the conduction edge, counts O from ½O₂ and H from ½H₂ at rest, and has Kumagai and Oba's correction for a charge's images. A level (q/q′) is the Fermi level at which those charges tie. Levels are counted from the same method's conduction edge in the perfect cell, with its atoms at rest, so a negative one is in the gap and a positive one in the band. That edge is at Γ, from a 2×2×2 mesh. Electrons that spread over more than a quarter of the atoms are the band's, and give no value. Atoms' shares and charges, lengths and harmonic wavenumbers are r²SCAN's. A free energy adds the ideal gas and three modes for each atom that comes or goes, and no other change in the film's vibrations or edges. To see whether the glass itself had relaxed, each full shell's form was undone, with any missing O put back in the best of up to 25 holes. A form one hop away wasn't, and may include such a gain. It's the end of one of the lowest few hops, and others may end lower. In, Ga and Zn count as bonded to O within 2.65, 2.35 and 2.5 Å, and to H within 2.45, 2.2 and 2.25. A bond to O is broken or made if it passes that by 0.15 Å on both sides. Coordinates are in Å from the O, the vacant site, the H or the middle of two H.", "film's_making": "The film is modelled by 6 cubic, periodic and stoichiometric cells of 150 atoms, with no surface and no hydrogen of their own. A learned potential cooled each from a melt, at 30 K/ps from 1,900 to 700 K, at no pressure. Most compositions were cooled more slowly, but those like this one then tend to crystallise. 2 more of this film's cells were dropped for beginning to crystallise. r²SCAN relaxed the cells to zero pressure, though a cube keeps a shear stress of about 1 GPa, and aged them: it put a vacancy (neutral, and +2) or a proton at each O, or a hydride beside each metal atom, relaxed, undid that and relaxed again, and kept any form that was over 0.04 eV lower with no O–O or metal–metal bond. A wider search can still find lower ones. A sputtered or ALD film isn't made so, and its structure may differ.", "known_errors": "At 34 sites r²SCAN's search was repeated with twice the effort and another seed. Of their 60 forms, 49 kept their energy within 0.05 eV. Seven came out lower, by up to 0.4 eV (about 30% of r²SCAN's gap), and four higher, by up to 0.75. Forms in five compositions were relaxed again in cells eight times as large, in r²SCAN at the lower cutoff and with no new search. Some bare vacancies then gave their electrons to the band, and fell by 0.4 to 1.5 eV (30% of r²SCAN's gap or more), so the small cell can hold forms that a film wouldn't. They were all three neutral ones whose filled level lay within 0.3 eV of the conduction edge, three of 13 from there to 0.7, and seven of nine at +1 within 0.6, but none of 13 deeper forms. With electrons kept at the defect, 39 levels moved by 0.05 eV (root mean square; 4% of that gap), and 81 formation energies by 0.06, but 20 others, in which more than five atoms move over 0.5 Å, by 0.18 (15%). At the same structures, 16 r²SCAN levels differed in VASP by 0.04 eV, and 40 formation energies by 0.07 (root mean squares; 3 and 5% of the gap). From each method's conduction edge, 29 levels lay on average 0.57 eV higher in r²SCAN than in the RPA with G₀W₀'s edge, and 0.40 higher in HSE06 (19 and 14% of G₀W₀'s gap). DD-PBE0's and HISS's differed from the RPA's by 2 and 5% of it (root mean squares), though their gaps are 17% wider. Those tests were made before the hydroxyl was searched at −1. With about twice the starts its energy stayed within 0.05 eV at 17 of 24 sites, fell at six, by up to 0.3 eV (about 25% of r²SCAN's gap), and rose at one, by 0.4. A site then also starts from the whole cell's other minima, which lowered about one in eight, by a median of 0.3 eV and up to 1.2. Others may be missed by as much. In cells eight times as large, 20 forms with two electrons trapped beside one H were relaxed again too. Five of the nine whose filled level lay over r²SCAN's conduction edge or within 0.3 eV of it gave them to the band, but none of 11 deeper ones. With their electrons kept, their levels moved by 0.05 eV (root mean square; 3% of r²SCAN's gap). With the hydroxyl, 13 r²SCAN levels differed in VASP by 0.02 eV (2% of the gap), and 11 lay on average 0.57 eV over the RPA's, HSE06's 0.36 over, DD-PBE0's 0.04 under and HISS's 0.06 over (19, 12, 1 and 2% of G₀W₀'s gap). The correction for images puts its whole charge at the H, which by a model of two point charges lowers its level by about 0.02 eV.", "lab_check": "We found no measured thermodynamic level or formation energy of this defect in an amorphous film, so those and their trends with composition are unchecked. r²SCAN and HSE06 make H a shallow donor in crystalline ZnO, In₂O₃ and β-Ga₂O₃, as H or muonium is observed to be, while DD-PBE0 and HISS put its (+1/−1) level 0.3 eV under β-Ga₂O₃'s conduction edge. In dense amorphous InGaZnO₄ each method makes the lowest H⁺ stabler than the lowest H⁻ up to the conduction edge, in all eight cells, and in HSE06 no neutral atom was stable at any of 58 sites, as measured carriers and muons imply. A hydroxyl beside two trapped electrons, which was searched after that check, is stabler than the cell's lowest H⁺ at the edge in one of them in DD-PBE0 and HISS, and in none in r²SCAN or HSE06. With no bar set, H⁻'s filled level there (at the 50 or so sites where it stood out from the valence band) was on average 27% shallower in HSE06 than a measured state that grows with H but may be OH's, and 3 to 6% deeper in HISS and DD-PBE0. Five of hydrogen's harmonic wavenumbers in crystalline ZnO and In₂O₃ were 5.3% from measured ones in r²SCAN (root mean square, with the stretches' anharmonicity taken out), which just misses our bar of 5%. HSE06's gap of amorphous InGaZnO₄ is 21% under measured ones, and DD-PBE0's and HISS's are 8 to 9% over.", "cell": {"atoms": "In12 Zn60 O78", "side_Å": 12.22, "film's_density_g/cm³": 5.92}, "site": "cell 6, site 72, an O that was chosen at random, apart from its cell's others", "cell's_gap_eV": {"r²SCAN": 0.99, "HSE06": 2.12, "DD-PBE0": 2.84, "HISS": 3.03, "HSE06, relaxed": 2.14}, "calculated_static_permittivity_in_the_correction": 12.1, "charges": [{"charge": "+1", "starting_structures": "56, of which 9 went to another place or bonding", "hydrogen_is": "a hydroxyl", "hydrogen": [{"nearest_O_Å": 0.989, "next_O_Å": 1.72, "between_those_O_Å": 2.7, "nearest_O's_metals": "Zn at 2.04 Å (4 O), Zn at 2.06 Å (4 O), In at 2.47 Å (6 O)", "Bader_charge_e": 0.59}], "from_the_chosen_site_Å": 3.03, "film's_change": {"furthest_move": "Zn by 0.81 Å", "move_over_0.5_Å": "1 Zn", "bonds_broken": "1 Zn–O"}, "atoms_within_3.5_Å_xyz": "H 0.00 0.00 0.00; O -0.30 -0.16 0.93; O 0.40 0.19 -1.66; Zn -1.88 1.16 0.81; Zn 2.08 -1.10 -0.46; Zn 1.33 0.41 2.03; O -0.76 2.55 -0.11; O 0.78 -2.50 -0.66; In -1.05 -2.46 0.42; Zn 0.57 2.15 -1.59; In -1.51 -0.08 -2.44; O -2.57 -1.25 -0.42; O 2.70 -0.71 1.27; O 2.14 2.56 -0.52; Zn 1.87 -0.17 -2.88; Zn 0.62 3.23 1.15", "H's_wavenumbers_cm⁻¹": [3219, 1150, 990], "formation_energy_eV": {"r²SCAN": -1.21, "HSE06": -1.01, "DD-PBE0": -0.7, "HISS": -0.65, "HSE06, relaxed": -1.01}, "of_which_the_images'_correction_in_r²SCAN_eV": 0.12, "to_add_for_a_free_energy_eV": {"for its H, against 0.05 bar of H₂": {"100 °C": 0.45, "250 °C": 0.58}}}, {"charge": "0", "searched_without": "any start from the hydroxyl beside trapped electrons, which with one electron may be a form too, and the lowest", "starting_structures": "2, of which 2 gave electrons to the conduction band", "no_form": "r²SCAN found none here, and the hybrids weren't tried."}, {"charge": "−1", "searched_as": "H⁻ on metal", "starting_structures": "45, of which 5 went to another place or bonding and 15 gave electrons to the conduction band", "hydrogen_is": "H on metal", "hydrogen": [{"nearest_O_Å": 2.393, "its_metals": "Zn at 1.71 Å (4 O), In at 1.90 Å (4 O)", "Bader_charge_e": -0.43}], "from_the_chosen_site_Å": 1.6, "film's_change": {"furthest_move": "O by 0.80 Å", "move_over_0.5_Å": "1 O", "bonds_made": "1 Zn–O"}, "atoms_within_3.5_Å_xyz": "H 0.00 0.00 0.00; Zn 0.37 0.95 1.37; In 0.55 0.16 -1.81; O -1.06 -1.99 0.81; O -0.74 1.78 -1.65; O 1.75 -0.37 1.88; O 2.51 0.34 -1.06; O -2.11 1.18 1.36; In 0.91 -2.30 1.34; Zn -2.36 -0.72 1.41; O 1.23 2.58 0.54; Zn -2.38 1.65 -0.53; O 0.31 -1.84 -2.37; O -2.66 -0.75 -1.53; In -1.53 -2.51 -1.36; Zn 3.33 -0.65 0.46; Zn -0.04 3.40 -0.67", "H's_wavenumbers_cm⁻¹": [1435, 976, 719], "highest_filled_Kohn–Sham_level_with_over_8%_on_H,_where_near_or_over_the_valence_edge_eV": {"r²SCAN": -0.4, "HSE06": -1.35, "DD-PBE0": -2.05, "HISS": -2.12, "HSE06, relaxed": -1.38}, "formation_energy_eV": {"r²SCAN": 1.64, "HSE06": 1.48, "DD-PBE0": 1.16, "HISS": 1.06, "HSE06, relaxed": 1.46}, "of_which_the_images'_correction_in_r²SCAN_eV": 0.11, "to_add_for_a_free_energy_eV": {"for its H, against 0.05 bar of H₂": {"100 °C": 0.31, "250 °C": 0.43}}}, {"charge": "−1", "searched_as": "a hydroxyl beside two trapped electrons", "starting_structures": "95, of which 69 gave electrons to the conduction band, 6 went to another place or bonding and 1 trapped their charge elsewhere in the film", "hydrogen_is": "a hydroxyl", "hydrogen": [{"nearest_O_Å": 1.001, "next_O_Å": 1.69, "between_those_O_Å": 2.67, "nearest_O's_metals": "Zn at 2.03 Å (4 O), Zn at 2.04 Å (4 O), In at 2.42 Å (6 O)", "Bader_charge_e": 0.62}], "trapped_electrons": {"of_the_highest_filled_level": "Zn with 2 O has 18% (and gains 0.64 e), Zn with 3 O has 13% (and gains 0.30 e), Zn with 3 O has 8% (and gains 0.22 e)", "closest_of_those_metals": "Zn–Zn at 2.42 Å, against 3.45 in the perfect film"}, "from_the_chosen_site_Å": 3.06, "film's_change": {"furthest_move": "Zn by 1.62 Å", "move_over_0.5_Å": "2 Zn and 2 O", "bonds_broken": "3 Zn–O", "bonds_made": "1 In–O and 1 Zn–O"}, "atoms_within_3.5_Å_xyz": "H 0.00 0.00 0.00; O -0.35 -0.11 0.93; O 0.18 0.29 -1.65; Zn -1.90 1.20 0.84; Zn 1.26 0.54 2.02; O 0.68 -2.33 -0.70; In -1.07 -2.37 0.44; Zn 0.49 2.19 -1.58; O -0.82 2.63 -0.05; O 2.67 -0.05 0.92; In -1.70 -0.05 -2.36; O -2.64 -1.19 -0.42; Zn 2.41 -1.79 0.35; Zn 1.77 -0.31 -2.53; O 2.06 2.67 -0.56", "H's_wavenumbers_cm⁻¹": [3025, 1156, 1089], "trapped_electrons'_Kohn–Sham_level_eV": {"r²SCAN": 0.06, "HSE06": -0.52, "DD-PBE0": -1.19, "HISS": -1.0, "HSE06, relaxed": -0.56}, "formation_energy_eV": {"r²SCAN": 0.96, "HSE06": 0.79, "DD-PBE0": 0.48, "HISS": 0.52, "HSE06, relaxed": 0.76}, "of_which_the_images'_correction_in_r²SCAN_eV": 0.07, "to_add_for_a_free_energy_eV": {"for its H, against 0.05 bar of H₂": {"100 °C": 0.45}}, "relaxed_at_+1,_in_r²SCAN_at_the_lower_cutoff": {"over_the_form_given_at_+1_eV": 0.0, "film's_furthest_atom_from_its_first_place_Å": 0.8}}], "level_(+1/−1)_from_the_conduction_edge_eV": {"r²SCAN": 1.09, "HSE06": 0.9, "DD-PBE0": 0.59, "HISS": 0.59, "HSE06, relaxed": 0.88}, "that_level_with_each_form_at_−1_eV": {"searched as H⁻ on metal": {"r²SCAN": 1.43, "HSE06": 1.24, "DD-PBE0": 0.93, "HISS": 0.85, "HSE06, relaxed": 1.23}, "searched as a hydroxyl beside two trapped electrons": {"r²SCAN": 1.09, "HSE06": 0.9, "DD-PBE0": 0.59, "HISS": 0.59, "HSE06, relaxed": 0.88}}, "stable_charge_at_the_conduction_edge,_before_any_hop": {"r²SCAN": "+1", "HSE06": "+1", "DD-PBE0": "+1", "HISS": "+1", "HSE06, relaxed": "+1"}, "those_methods_agree_on_it": true, "notes": ["In the second form at −1, in r²SCAN, the highest filled level lies over the conduction edge or within 0.3 eV of it, so in a larger cell the band may take its electrons."], "note_on_the_runs": "A run of rough relaxations has up to four, with the time of all and the steps of the longest.", "run_times": ["rough r²SCAN relaxations of a search, in our DFT code, 30 runs (150 to 151 atoms): 28 to 347 s each on 8 vCPUs (AMD EPYC, Intel Xeon).", "relaxations with a learned potential, and not DFT, 2 runs (151 atoms): 6 s each on one shared H100.", "r²SCAN relaxation and single point, in our DFT code, 4 runs (150 to 151 atoms): 115 to 457 s each on 8 vCPUs (AMD EPYC, Intel Xeon).", "single points in HSE06, DD-PBE0, HISS, with the search for lower states, in our DFT code, 4 runs (150 to 151 atoms): 456 to 1,399 s each on 16 vCPUs (AMD EPYC, Intel Xeon).", "HSE06 relaxation and single point, in our DFT code, 4 runs (150 to 151 atoms): 268 to 426 s each on 16 vCPUs (AMD EPYC, Intel Xeon).", "r²SCAN force constants by finite differences, in our DFT code, 3 runs (151 atoms): 162 to 644 s each on 8 vCPUs (AMD EPYC, Intel Xeon).", "rough r²SCAN relaxations of a search, in our DFT code, 28 runs (150 to 151 atoms): 93 to 2,246 s each on 4 vCPUs (AMD EPYC, Intel Xeon).", "the molecule H₂ in each method, in our DFT code (2 atoms): 64 s on one H200.", "single points in r²SCAN, HSE06, DD-PBE0, HISS, with the search for lower states, in our DFT code (150 atoms): 3,629 s on 16 vCPUs (AMD EPYC).", "single points in HSE06, with the search for lower states, in our DFT code (150 atoms): 1,256 s on 16 vCPUs (AMD EPYC)."]}